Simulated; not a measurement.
{"formula": "MnNi6In", "space_group": "P4/mmm", "property": "electric field gradients and quadrupole couplings", "method": {"name": "r²SCAN", "program": "our DFT code", "known_error": "In our tests on 74 crystals, none a known magnet or with a U, 83 quadrupole couplings lay typically 10% from the measured ones, but small ones can be far off, and in four salts with nearly degenerate d orbitals Fe's Mössbauer splittings were mostly 1.6 to 3 times too large."}, "notes": ["The gradients are for atoms at rest. Vzz is the tensor's principal value of largest size. A coupling is the size of eQVzz/h, for the isotope's tabulated quadrupole moment Q (Stone, IAEA, INDC(NDS)-0833, 2021). A site's number counts its element's sites in the structure's order.", "Spin–orbit coupling is left out, which can move the gradients at and beside In. In our tests it moved some heavy elements' by next to nothing, and Bi's in Bi₂Se₃ by over half.", "The gradients are those of the magnetic state, whose order, uneven filling of the orbitals or slight distortion can give a site a gradient or an asymmetry that the structure's symmetry forbids. Where it makes a site's atoms differ, the largest is given. An NQR line leaves out the hyperfine field of that order, which would split it.", "The remaining notes are on the crystal's structure and ground state.", "r²SCAN can give a metal moments that are too large, or that the real one lacks, and can choose the wrong order."], "caution": "Some of these results are doubtful; see the notes after them.", "values": {"sites": {"Mn": {"Vzz_1e21_V_per_m2": -0.18, "asymmetry": 0.0, "isotope": "55Mn", "quadrupole_coupling_size_MHz": 1.43, "highest_NQR_line_MHz": 0.428}, "Ni1": {"Vzz_1e21_V_per_m2": 0.65, "asymmetry": 0.0, "isotope": "61Ni", "quadrupole_coupling_size_MHz": 2.56, "highest_NQR_line_MHz": 1.28}, "Ni2": {"Vzz_1e21_V_per_m2": null}, "Ni3": {"Vzz_1e21_V_per_m2": 0.36, "asymmetry": 0.49, "isotope": "61Ni", "quadrupole_coupling_size_MHz": 1.41, "highest_NQR_line_MHz": 0.734}, "In": {"Vzz_1e21_V_per_m2": 0.83, "asymmetry": 0.0, "Vzz_axis": "along c", "isotope": "115In", "quadrupole_coupling_size_MHz": 15.5, "highest_NQR_line_MHz": 2.58}}}, "structure": {"cell": {"a": 3.638, "c": 7.202}, "sites": [["Mn", "1a", 0, 0, 0], ["Ni", "1c", 0.5, 0.5, 0], ["Ni", "1d", 0.5, 0.5, 0.5], ["Ni", "4i", 0, 0.5, 0.2373], ["In", "1b", 0, 0, 0.5]], "relaxed_in": "r²SCAN", "starting_structure": "a calculated one from the Alexandria database"}, "ground_state": {"method": "r²SCAN", "program": "our DFT code", "energy_above_hull_meV_per_atom": 45, "magnetic_order": "ferromagnetic"}, "notes_on_the_results": {"notes": ["In 10²¹ V/m², Vzz comes out as −0.05 (asymmetry 0.00) at Ni2. That isn't given as a value, since it changes much with the k-points.", "By Löwdin's projections, In's p orbital along the axis of Vzz holds 0.94 electrons, and the two across it 0.88 each on average. These counts move charge from anions to cations, so they compare only between sites with like neighbours, and to about 0.03 electron. In our tests an imbalance of under 0.2 electron followed the gradient poorly.", "The gradient at Ni1 and Ni3 is less sure than the known error says. In our repeats of gradients over 0.3 × 10²¹ V/m² that passed our other checks, our DFT code's and VASP's sizes differed by over a quarter at 17 of 48 sites of Ni and 12 of 44 of Ir, against 4% of all others.", "At Mn, Ni1 and Ni3, a coarser mesh of k-points may change the gradient by up to a quarter, or by 0.04 × 10²¹ V/m² where it is small."]}, "run_times": {"this_property": ["Our DFT code, r²SCAN single point with electric field gradients, 2 runs (8 atoms, spin-polarised): 42 s (1,960 k-points) and 81 s (3,872 k-points) on 16 vCPUs (AMD EPYC).", "Our DFT code, r²SCAN single point (8 atoms, 968 k-points, spin-polarised): 1.8 min on 4 vCPUs (AMD EPYC).", "Together these used 40 vCPU-minutes."]}}